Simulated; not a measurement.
{"formula": "K2CaSnSe4", "space_group": "I-42m", "property": "relaxed structure and formation energy", "method": {"name": "r²SCAN+rVV10", "program": "dft"}, "notes": ["A learned potential took the relaxation's first steps, and DFT finished it. No distortion of lower symmetry was looked for, except any that an order of spins or orbitals brings, so the crystal may be unstable against one.", "The values with spin–orbit coupling rest on a further run, with no atom moved. All the others leave it out.", "The hull is built from a list of measured and predicted phases of these elements, in the same method. Most of those were relaxed by a learned potential and then loosely by DFT, which in a few left the potential's cell as it was.", "The formation energy is relative to bcc K, fcc Ca, grey Sn and trigonal Se.", "Our list of phases has no other structure of this formula, so none was compared.", "The gap in r²SCAN+rVV10 is typically 20 to 30% too narrow, by our tests."], "values": {"formation_energy_eV_per_atom": -1.342, "energy_above_hull_meV_per_atom": 32, "cohesive_energy_eV_per_atom": 3.63, "band_gap_eV": 2.35, "gap_is_direct": false, "least_direct_gap_eV": 2.47, "density_g_per_cm3": 4.0, "volume_Å3_per_atom": 28.69, "magnetic_order": "none", "formation_energy_with_spin_orbit_eV_per_atom": -1.34, "band_gap_with_spin_orbit_eV": 2.33, "least_direct_gap_with_spin_orbit_eV": 2.35, "dimensions_of_bonding": 3, "is_polar": false, "nearest_neighbours_Å": {"Sn–Se": 2.55, "Ca–Se": 2.89, "K–Se": 3.32}, "neighbours": {"K": "8 Se (4 at 3.32 and 4 at 3.58 Å)", "Ca": "4 Se at 2.89 Å [CaSe₄, with angles of 89 and 121°]", "Sn": "4 Se at 2.55 Å [SnSe₄ tetrahedron, angles 105 to 112°]", "Se": "1 Sn at 2.55 Å, 1 Ca at 2.89 Å and 4 K (2 at 3.32 and 2 at 3.58 Å)"}, "shortest_distances_of_other_pairs_Å": {"K–K": 3.62, "Ca–Sn": 3.62, "K–Ca": 3.98, "K–Sn": 3.98}, "lowest_mixture_of_other_formulas": [{"formula": "K2SnSe3", "space_group": "Cmce", "share_of_atoms": 0.75, "formation_energy_eV_per_atom": -1.053, "structure_is_by_analogy": true}, {"formula": "CaSe", "space_group": "Fm-3m", "share_of_atoms": 0.25, "formation_energy_eV_per_atom": -2.337, "structure_is_from": "the Materials Project"}], "energy_above_that_mixture_meV_per_atom": 32}, "structure": {"cell": {"a": 7.968, "c": 7.231}, "sites": [["K", "4c", 0, 0.5, 0], ["Ca", "2a", 0, 0, 0], ["Sn", "2b", 0, 0, 0.5], ["Se", "8i", 0.1794, 0.1794, 0.2846]], "relaxed_in": "r²SCAN+rVV10", "before_relaxation": {"source": "a calculated one from the Alexandria database", "space_group": "I-42m", "cell": {"a": 8.172, "c": 7.326}, "sites": [["K", "4c", 0, 0.5, 0], ["Ca", "2a", 0, 0, 0], ["Sn", "2b", 0, 0, 0.5], ["Se", "8i", 0.1762, 0.1762, 0.2834]]}}, "notes_on_the_results": {"notes": ["Through its 4 Se, Ca shares edges with 2 Sn. Through its 4 Se, Sn shares edges with 2 Ca. That count leaves out K.", "No moments survive from a start with parallel spins.", "The band gap is indirect, from the zone-boundary point k = (1, 0, 0) to Γ. The least direct gap lies at Γ. Here k is in the reciprocal axes of the conventional cell."], "on_the_method": {"known_error": "On compounds with a large volume per atom in our tests, it missed measured formation enthalpies by 0.06 eV per atom and volumes by 1.7% on average. Its competing phases and elements may have used any of our builds. Put on one zero, their energies agreed within 0.13 meV per atom in nine of ten, but about one magnetic run in fifty ended in another state."}}, "run_times": {"relaxation_and_ground_state": ["The learned potential PET-MAD, first guess at the structure, which DFT may not use (8 atoms): 7 s on 4 vCPUs (AMD EPYC).", "r²SCAN+rVV10 single point, 3 runs (8 atoms): from 8 s (3×3×3 k-mesh) to 23 s (45 k-points, spin-polarised) on 4 vCPUs (Intel Xeon), summing to 51 s.", "r²SCAN+rVV10 relaxation (8 atoms, 45 k-points, 5 steps): 20 s on 4 vCPUs (Intel Xeon).", "r²SCAN+rVV10 single point with band energies, 2 runs (8 atoms, 45 k-points): 14 s (bands at 19 k-points) and 16 s (bands at 34 k-points) on 4 vCPUs (Intel Xeon).", "r²SCAN+rVV10+SOC single point with band energies (8 atoms, 3×3×3 k-mesh, bands at 9 k-points): 8 s on 16 vCPUs (Intel Xeon).", "Together these used 9.3 vCPU-minutes."]}}